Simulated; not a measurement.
{"formula": "CrFe2Rh5", "space_group": "Pbam", "property": "magnetic ground state among collinear orders", "method": {"name": "r²SCAN", "program": "dft", "known_error": "On metals of V to Ni other than oxides and halides in our tests, it told rightly whether a magnet has a net moment or is an antiferromagnet in 82 of 96, made strong magnets' net moments 14% too large on average, and gave moments to 13 of 22 that have no magnetic order. Its competing phases and elements may have used any of our builds. Put on one zero, their energies agreed within 0.13 meV per atom in nine of ten, but about one magnetic run in fifty ended in another state."}, "notes": ["The moments are spins alone, and a site's is that within a sphere whose radius is about 0.4 of its atom's shortest bond.", "A label such as Rh1 counts that element's sites, in the structure's order.", "Moments that are too large can reverse the polarisation's sign, as they do in iron.", "r²SCAN puts the magnetic metals Cr, Fe and Co too low in energy beside many of their compounds, so one that has been made can seem unstable, most of all where that element is among its competing phases.", "In our tests r²SCAN made most magnetic metals' net moments too large, a few by over half. A weak moment can be several times too large, and even a large one may not be real."], "caution": "Some of these results are doubtful; see the notes after them.", "structure": {"cell": {"a": 5.3, "b": 10.593, "c": 3.829}, "sites": [["Cr", "2a", 0, 0, 0], ["Fe", "4h", 0.2326, 0.3717, 0.5], ["Rh", "2c", 0, 0.5, 0], ["Rh", "4g", 0.0189, 0.7538, 0], ["Rh", "4h", 0.2317, 0.1207, 0.5]], "relaxed_in": "r²SCAN", "starting_structure": "a calculated one from the Alexandria database"}, "values": {"magnetic_order": "ferrimagnetic", "kind_of_order_is_decided_in_this_method": true, "net_moment_μB_per_formula_unit": 5.55, "magnetisation_T": 0.6, "site_moments_μB": {"Cr": -2.88, "Fe": 3.31, "Rh1": 0.47, "Rh2": 0.48, "Rh3": 0.49}, "spin_polarisation_at_fermi_level_percent": -23, "list_of_orders": [{"order": "the ground state's order (spins opposed in all of the Cr–Fe pairs at 2.74 Å, none of the Fe–Fe pairs at 3.67 Å and none at 3.70 Å)", "energy_meV_per_magnetic_atom": -234}, {"order": "spins opposed in all of the Cr–Fe pairs at 2.74 Å, none of the Fe–Fe pairs at 3.67 Å and all at 3.70 Å", "energy_meV_per_magnetic_atom": -188}, {"order": "spins opposed in all of the Cr–Fe pairs at 2.74 Å, all of the Fe–Fe pairs at 3.67 Å and half at 3.70 Å", "energy_meV_per_magnetic_atom": -126}, {"order": "parallel spins", "energy_meV_per_magnetic_atom": 0}]}, "ground_state": {"method": "r²SCAN", "program": "dft", "energy_above_hull_meV_per_atom": 55}, "notes_on_the_results": {"notes": ["By their coarse meshes of k-points, the list's energies can be several meV off.", "The polarisation is averaged over about 0.1 eV, and is negative since it favours the minority spin.", "Spins are opposed in all of the Cr–Fe pairs at 2.74 Å and in none of the Fe–Fe pairs at 3.67 Å.", "This is the lowest state found from 35 collinear starts. The list's distances and energies, per Cr or Fe atom, are from rougher runs with fewer k-points, on one structure close to the final one. With the two compared states relaxed and with the full k-points, this state lies 136 meV per Cr or Fe atom below parallel spins. The list leaves out further states, from −98 up."]}}